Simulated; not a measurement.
{"material": "amorphous In₅₈Sn₃₃Ga₉ oxide", "nominal_atomic_percent": {"Ga": 3.38, "In": 21.76, "O": 62.48, "Sn": 12.38}, "how_its_cells_were_made": "The learned potential PET-MAD-S 1.6 cooled 6 melts of about 100 atoms (starting temperature 3600 to 4300 K) at 79 to 94 K/ps, with its pressure corrected to DFT's, to 45% of their starting temperature, and then to 300 K in a few ps. VASP, in r²SCAN+rVV10 without spin, then relaxed each glass's atoms and volume at 0 K. Springs kept the hot anions from pairing. So fast a quench leaves more disorder than a real glass has, and the composition may really crystallise or unmix.", "cell": "Number 2 of 6. One cell's values scatter about the glass's.", "atoms_in_the_cell": {"Ga": 4, "In": 22, "O": 63, "Sn": 12}, "structure": {"method": "A learned potential's quench, last relaxed in r²SCAN+rVV10 by our DFT code.", "cubic_cell_side_angstrom": 10.913, "positions_angstrom": {"Ga": [[1.71, 10.48, 1.35], [8.19, 9.93, 4.6], [2.72, 2.98, 4.27], [3.44, 7.85, 0.18]], "In": [[4.31, 1.04, 0.01], [0.74, 8.31, 2.96], [0.73, 5.94, 0.3], [9.54, 3.33, 9.01], [5.54, 4.08, 6.23], [6.17, 6.18, 3.61], [8.67, 7.59, 2.41], [2.65, 5.9, 3.35], [6.68, 7.48, 7.04], [9.91, 7.9, 6.0], [2.14, 0.26, 5.62], [6.31, 4.19, 9.16], [1.17, 5.35, 6.55], [10.46, 1.08, 3.31], [8.4, 10.47, 8.01], [10.44, 4.6, 3.54], [7.89, 4.54, 0.97], [1.18, 2.56, 0.76], [5.26, 9.33, 2.81], [7.7, 1.31, 0.83], [8.63, 6.92, 9.65], [4.02, 9.78, 8.06]], "O": [[5.07, 8.53, 0.88], [4.36, 1.71, 3.76], [10.39, 8.15, 1.37], [1.75, 7.53, 4.5], [1.42, 1.66, 4.36], [0.85, 10.38, 2.98], [5.07, 8.69, 6.56], [2.79, 1.7, 9.56], [7.19, 8.64, 8.83], [6.01, 0.04, 1.09], [2.01, 4.28, 0.16], [10.68, 2.88, 2.26], [5.84, 4.95, 1.86], [9.6, 8.73, 4.04], [10.19, 6.02, 5.17], [7.84, 2.99, 10.33], [0.68, 6.04, 2.39], [2.37, 8.81, 1.38], [5.11, 4.55, 4.28], [3.92, 10.0, 4.39], [2.62, 1.11, 1.27], [9.17, 3.49, 5.0], [7.5, 2.78, 2.28], [8.61, 6.68, 7.55], [1.48, 1.54, 7.27], [5.18, 10.67, 9.52], [6.59, 10.59, 3.96], [7.59, 3.76, 7.31], [7.13, 5.72, 10.3], [3.53, 3.24, 5.92], [1.85, 7.07, 9.83], [3.99, 0.65, 6.73], [8.62, 5.54, 2.64], [4.2, 7.89, 9.32], [8.24, 9.09, 6.29], [2.27, 9.37, 6.63], [9.14, 0.12, 1.82], [3.27, 6.36, 1.29], [7.17, 6.0, 5.47], [9.19, 0.59, 4.87], [5.51, 5.73, 7.65], [10.67, 10.19, 8.05], [2.23, 9.95, 9.24], [4.33, 7.26, 3.84], [1.49, 4.52, 4.62], [2.39, 4.51, 8.12], [0.04, 2.19, 9.97], [9.19, 1.57, 7.77], [5.13, 2.91, 8.05], [0.46, 7.29, 7.26], [8.18, 10.76, 10.15], [6.92, 8.09, 3.32], [10.36, 4.44, 7.48], [10.13, 8.34, 9.75], [5.0, 2.77, 0.88], [9.8, 5.2, 10.53], [0.42, 10.72, 0.01], [6.95, 0.48, 6.66], [3.14, 3.91, 2.66], [7.96, 8.4, 0.53], [3.05, 6.57, 6.62], [6.49, 2.43, 5.04], [4.48, 4.97, 9.94]], "Sn": [[8.81, 5.05, 6.3], [3.16, 2.62, 7.79], [3.94, 4.53, 0.85], [5.64, 3.06, 2.98], [5.38, 0.64, 5.27], [3.45, 8.19, 5.42], [0.94, 0.68, 9.0], [8.24, 2.0, 6.05], [9.62, 9.71, 0.31], [0.9, 8.54, 8.67], [6.4, 9.42, 10.55], [3.66, 6.1, 8.49]]}}, "density": {"method": "The volume that VASP's r²SCAN+rVV10 gave after the learned potential's quench.", "known_error": "It was 4% from the measured density (root mean square) in 45 oxide glasses and dense films.", "g_per_cm3": 6.69}, "thermal_conductivity": {"method": "Calculated by the harmonic theory of Allen and Feldman, in r²SCAN+rVV10 without spin, by our plane-wave PAW DFT code. That relaxed the cell's atoms again at its volume, to 0.003 eV/Å, and found its force constants by perturbation theory, at 500 eV and Γ. They were interpolated to 4×4×4 wavevectors, with the long-ranged forces of the Born charges. A mode's diffusivity sums its couplings to the others by the heat flux, and we gave that sum's delta function a Gaussian's standard deviation of 1 meV, which is four spacings of the lower half of the modes. The modes have Bose–Einstein statistics, and the structure is frozen at every temperature. Anharmonicity, the long free paths of sound waves, any electrons' heat and a film's interfaces are left out.", "known_error": "It usually reads low, and it failed its check on films. For about 55 bulk oxide glasses at room temperature, it gave a median 0.8 of the measured value, and 0.65 to 1.1 for eight in ten. About a quarter of those were measured as diffusivities, which we multiplied by our own heat capacities. For 19 oxide and nitride films the median was 0.8 too, but that range was 0.5 to 1.6, and it predicted the changes between one laboratory's films no better than assuming none. In–Zn and In–Ga–Zn oxides read 0.45 to 0.75, and no oxide of Hf or Zr could be checked. Other temperatures are nearly unchecked, and the cold values can be much lower still, as Si₃N₄'s was at 100 K.", "at_300_k_w_per_m_k": 0.775, "along_x_y_and_z_at_300_k_w_per_m_k": [0.738, 0.797, 0.789], "by_temperature_w_per_m_k": {"100 K": 0.433, "150 K": 0.568, "200 K": 0.663, "250 K": 0.729, "300 K": 0.775, "400 K": 0.831, "500 K": 0.861, "600 K": 0.879}}, "dielectric_response": {"method": "Perturbation theory in r²SCAN+rVV10 by our DFT code, on a shifted 2×2×2 mesh, with the ions' part from the harmonic modes at Γ. One soft mode can dominate that part in a cell.", "known_error": "These weren't themselves checked against measurements. In 356 oxide cells both constants were a median 2% above those of a method in VASP, whose static constant erred by about 25% against measured oxides. That one was 1.6 to 1.8 times too high for five of nine films with much La or Zr, and only 0.4 to 0.6 of the four highest measured constants, those of Nb₂O₅, SrTa₂O₆, LaLuO₃ and a bismuth borate.", "electronic_dielectric_constant": 4.32, "static_dielectric_constant": 16.3, "mean_born_charges_e": {"Ga": 3.01, "In": 3.3, "O": -2.11, "Sn": 4.01}}, "run_times": ["r²SCAN+rVV10 relaxation, perturbation theory with a field and Allen–Feldman sums in our DFT code (101 atoms): 677 s on 16 vCPUs (AMD EPYC)."]}